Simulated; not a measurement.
{"material": "amorphous Sn₅₄Zr₂₉Zn₁₀Ga₇ oxide", "family": "amorphous oxide semiconductors", "design": {"base": "Sn", "second": "Zr", "second_percent": 29, "third": "Zn", "third_percent": 10, "fourth": "Ga", "fourth_percent": 7}, "nominal_atomic_percent": {"Ga": 2.44, "O": 65.1, "Sn": 18.85, "Zn": 3.49, "Zr": 10.12}, "method": "One cell of this glass, which learned potentials quenched from the melt and DFT then relaxed. One cell's values scatter about the glass's. Springs kept the hot anions from pairing. So fast a quench leaves more disorder than a real glass has, and the composition may really crystallise or unmix. VASP then calculated the cells in r²SCAN+rVV10 at one k-point, without spin. A cell counts as relaxed if no force is over 0.15 eV/Å. A learned potential proposes how the ions follow a strain or a field, and directions in which it slides are pinned. That can leave one cell's modulus a fifth too high. The moduli are Voigt's averages, an upper bound. Neighbours are counted within 1.32 times the cation's usual distance to its three nearest anions, and their means are over the cations. The mean bond length averages each kind of bond's median. The formation energy is from the elements' crystals and molecules, whose runs had their own cutoff and k-meshes, with no correction. The electrons' responses are plain r²SCAN's. ε∞ is from our DFT code, by perturbation theory on a 3×3×3 mesh, with the cells as VASP had relaxed them. The ions' part of κ is VASP's, with Born charges from a finite field at one k-point. The spectrum is VASP's, of independent electrons on a 3×3×3 mesh, with the empty bands raised by HSE06's shift. Tauc's line is fitted where α is 30,000 to 200,000 per cm, and no gap is given where it ends well below the cells' lowest transitions. The index is at 633 nm, from our DFT code's ε∞, with that spectrum's dispersion.", "check_against_measurements": {"summary": "Against measurements on dense films and bulk glasses of oxides and oxynitrides, this method's mean error, and its root-mean-square error in a change, were: density 1% low and 5% (45 cases); Young's modulus 18% low and 21% (29 cases); index 1% high and 3% (34 cases); dielectric constant κ 3% low and 37% (76 cases); Tauc gap 13% low and 23% (31 cases, and 1 with no value). Over amorphous materials of all sorts, they were 1% high and 2% for 50 bond lengths, and 1% high and 13% for 53 coordination numbers. No formation energy or thermal conductivity was compared. Those cases had ε∞ from VASP's finite field at one k-point, so the index and κ with our DFT code's ε∞ haven't been compared with measurements.", "properties": {"density": {"bar": "met", "least_change_taken_as_resolved": "12%"}, "Young's modulus": {"bar": "missed, with an error in a change of 21% (23% among films), against a bar of 11% and 64% for predicting no change", "least_change_taken_as_resolved": "26%"}, "refractive index": {"bar": "missed, with an error in a change of 4.1% among films, against a bar of 3.5% and 19% for predicting no change", "least_change_taken_as_resolved": "7%"}, "dielectric constant κ": {"bar": "missed, with an error in a change of 37% (45% among films), against a bar of 15% and 90% for predicting no change", "least_change_taken_as_resolved": "57%"}, "mean bond length": {"bar": "missed, with an error in a change of 2.7% among films, against a bar of 2% and 22% for predicting no change", "least_change_taken_as_resolved": "4%"}, "mean coordination number": {"bar": "missed, with an error in a change of 13% (15% among films), against a bar of 10% and 69% for predicting no change", "least_change_taken_as_resolved": "17%"}}}, "atoms_in_the_cell": {"Ga": 2, "O": 64, "Sn": 19, "Zn": 3, "Zr": 10}, "density_g_per_cm3": 5.981, "youngs_modulus_gpa": 136.17, "mean_coordination": 5.794, "mean_bond_length_angstrom": 2.075, "formation_energy_ev_per_atom": -2.323, "static_dielectric_constant": 15.09, "refractive_index": 2.094, "bulk_modulus_gpa": 120.124, "shear_modulus_gpa": 51.931, "electronic_dielectric_constant": 4.229, "hse06_gap_between_levels_at_gamma_ev": 3.405, "failures": [], "structure_from_the_learned_potential": {"cubic_cell_side_angstrom": 10.802, "positions_angstrom": {"Ga": [[5.043, 0.085, 7.227], [8.934, 1.212, 10.281]], "O": [[0.025, 10.622, 2.972], [2.663, 8.075, 8.351], [1.174, 0.48, 5.333], [1.38, 2.94, 1.08], [6.609, 4.196, 1.217], [10.171, 10.574, 10.608], [2.279, 3.477, 6.049], [4.21, 4.918, 0.946], [4.411, 5.537, 8.9], [8.168, 8.589, 0.679], [5.123, 10.063, 9.132], [2.82, 3.308, 8.795], [0.059, 7.991, 2.083], [9.418, 3.345, 2.441], [6.298, 3.841, 9.385], [3.535, 3.492, 3.716], [4.979, 1.625, 8.402], [5.996, 9.631, 1.34], [0.476, 8.347, 10.143], [10.372, 5.354, 1.046], [6.232, 3.696, 3.828], [8.167, 8.787, 8.686], [5.948, 7.564, 9.416], [5.424, 6.971, 3.532], [2.434, 0.178, 9.143], [7.394, 5.687, 7.654], [7.788, 2.774, 7.333], [3.509, 0.882, 6.344], [5.325, 1.332, 2.271], [1.382, 5.243, 9.743], [8.89, 0.784, 1.691], [1.833, 5.823, 6.772], [4.125, 2.547, 0.245], [0.601, 2.116, 7.558], [3.079, 6.381, 4.123], [5.078, 3.74, 6.224], [0.62, 9.731, 7.518], [9.284, 0.368, 5.473], [9.088, 2.931, 5.18], [7.206, 0.52, 10.439], [4.531, 6.529, 6.266], [3.266, 8.696, 3.039], [5.729, 9.542, 3.883], [8.875, 6.4, 5.358], [8.986, 3.07, 10.26], [9.254, 0.567, 8.471], [5.569, 7.038, 1.091], [2.575, 8.854, 5.614], [7.522, 8.66, 6.025], [7.563, 1.287, 3.826], [8.24, 6.356, 2.508], [1.953, 5.528, 1.764], [4.962, 9.044, 6.741], [8.516, 8.977, 3.345], [2.955, 0.404, 3.493], [6.335, 0.736, 6.039], [3.382, 10.407, 0.64], [8.006, 5.627, 10.29], [2.744, 7.576, 0.514], [0.257, 8.201, 4.875], [10.045, 4.353, 7.523], [10.226, 7.543, 7.707], [0.044, 5.379, 3.958], [0.727, 2.581, 3.778]], "Sn": [[4.115, 0.828, 10.042], [2.466, 1.963, 4.647], [1.239, 4.2, 7.835], [9.789, 7.113, 3.686], [2.618, 3.973, 10.795], [4.779, 3.593, 8.172], [9.688, 9.642, 1.559], [8.229, 4.215, 8.737], [0.87, 6.736, 0.414], [10.044, 9.413, 8.927], [3.53, 4.919, 5.367], [4.506, 7.481, 8.053], [9.51, 1.765, 6.915], [8.345, 7.285, 7.113], [0.576, 4.135, 2.459], [4.365, 10.344, 2.371], [8.524, 4.667, 1.213], [1.805, 0.494, 7.3], [6.784, 9.336, 10.118]], "Zn": [[9.772, 4.712, 5.491], [2.394, 9.13, 10.098], [7.001, 0.705, 1.63]], "Zr": [[1.249, 7.772, 6.781], [7.509, 10.218, 4.928], [3.696, 6.709, 2.108], [9.66, 1.549, 3.521], [4.402, 8.122, 4.901], [6.902, 2.644, 5.298], [5.892, 5.656, 10.431], [5.094, 3.317, 2.223], [1.488, 9.642, 4.011], [6.831, 7.935, 2.425]]}}, "structure_relaxed_by_dft": {"cubic_cell_side_angstrom": 10.792, "positions_angstrom": {"Ga": [[5.042, 0.093, 7.223], [8.939, 1.212, 10.296]], "O": [[0.029, 10.608, 2.962], [2.652, 8.072, 8.347], [1.162, 0.483, 5.324], [1.376, 2.936, 1.058], [6.608, 4.196, 1.215], [10.178, 10.548, 10.602], [2.273, 3.487, 6.045], [4.207, 4.917, 0.935], [4.402, 5.527, 8.9], [8.173, 8.574, 0.665], [5.114, 10.048, 9.131], [2.808, 3.3, 8.78], [0.063, 7.979, 2.079], [9.422, 3.337, 2.444], [6.295, 3.831, 9.377], [3.53, 3.495, 3.71], [4.982, 1.625, 8.399], [6.005, 9.622, 1.348], [0.459, 8.317, 10.114], [10.369, 5.349, 1.048], [6.225, 3.698, 3.818], [8.135, 8.793, 8.656], [5.932, 7.556, 9.417], [5.435, 6.96, 3.543], [2.433, 0.197, 9.136], [7.359, 5.681, 7.659], [7.782, 2.775, 7.327], [3.503, 0.91, 6.337], [5.319, 1.336, 2.272], [1.381, 5.241, 9.732], [8.896, 0.792, 1.675], [1.83, 5.826, 6.771], [4.118, 2.544, 0.246], [0.576, 2.13, 7.541], [3.085, 6.384, 4.121], [5.078, 3.731, 6.212], [0.616, 9.729, 7.517], [9.274, 0.338, 5.47], [9.094, 2.913, 5.176], [7.198, 0.52, 10.431], [4.537, 6.518, 6.266], [3.265, 8.69, 3.033], [5.706, 9.547, 3.889], [8.859, 6.387, 5.348], [8.988, 3.077, 10.262], [9.244, 0.557, 8.471], [5.563, 7.031, 1.097], [2.574, 8.855, 5.613], [7.446, 8.611, 5.992], [7.568, 1.275, 3.809], [8.244, 6.346, 2.501], [1.96, 5.528, 1.773], [4.943, 9.038, 6.745], [8.512, 8.972, 3.337], [2.963, 0.397, 3.509], [6.34, 0.739, 6.035], [3.383, 10.397, 0.646], [8.005, 5.623, 10.286], [2.736, 7.575, 0.508], [0.261, 8.19, 4.869], [10.032, 4.396, 7.535], [10.196, 7.544, 7.683], [0.057, 5.366, 3.961], [0.749, 2.574, 3.762]], "Sn": [[4.121, 0.823, 10.039], [2.471, 1.965, 4.654], [1.23, 4.205, 7.828], [9.789, 7.095, 3.687], [2.623, 3.971, 10.774], [4.774, 3.588, 8.162], [9.684, 9.625, 1.556], [8.224, 4.212, 8.727], [0.871, 6.726, 0.411], [10.02, 9.395, 8.915], [3.538, 4.916, 5.358], [4.491, 7.472, 8.055], [9.482, 1.734, 6.906], [8.311, 7.273, 7.098], [0.593, 4.131, 2.455], [4.368, 10.338, 2.372], [8.529, 4.649, 1.209], [1.793, 0.51, 7.295], [6.772, 9.329, 10.114]], "Zn": [[9.778, 4.702, 5.494], [2.374, 9.139, 10.093], [7.002, 0.718, 1.639]], "Zr": [[1.242, 7.774, 6.781], [7.496, 10.202, 4.92], [3.691, 6.718, 2.102], [9.675, 1.542, 3.516], [4.409, 8.119, 4.908], [6.903, 2.649, 5.284], [5.893, 5.654, 10.418], [5.083, 3.318, 2.21], [1.493, 9.627, 4.006], [6.833, 7.913, 2.433]]}}, "run_times": ["r²SCAN response to a field in our DFT code, 4 runs (98 to 100 atoms): 26 to 35 s each on one H100."]}